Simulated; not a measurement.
{"formula": "YCuSc4S8", "space_group": "R3m", "property": "second-order optical susceptibility", "method": {"name": "r²SCAN perturbation theory to third order, for the electrons at low frequency with the ions held", "program": "The DFT code, with our own scripts for the figures over directions", "known_error": "In our tests on CdTe, ZnGeP₂, GaAs and ZnO, whose gaps in r²SCAN are under 1.5 eV, the largest entries were 1.2, 1.2, 1.35 and 3.2 times those measured with infrared light (ZnO's by Zu et al., arXiv:2304.14532), and a smaller entry was far rougher."}, "notes": ["The response has local fields but no excitons, and keeps r²SCAN's own gap, which is about 1.3 eV on its k-mesh, though a mesh can miss the band edges.", "d is half of χ⁽²⁾, in Voigt's notation with x along a and z along c. Symmetry, and Kleinman's at low frequency, gives the entries that aren't listed, and all change sign in the inverted crystal.", "A powder's d is Kurtz and Perry's root mean square over orientations, which ignores phase matching. The largest d is a size, without its sign.", "Copper's filled 3d levels lie too high in r²SCAN, which often makes the gap far too narrow, so the electrons' response may be several times too large.", "The remaining notes are on the crystal's structure and ground state.", "r²SCAN puts Cu's and Ag's filled d levels too high, so such a compound's gap is typically 0.6 to 1.1 eV too narrow, and can close."], "values": {"powder_d_pm_per_V": 38.7, "largest_d_with_pump_and_harmonic_polarised_alike_pm_per_V": 63.8, "light_polarised_for_that_d": "along c", "d_pm_per_V": {"d33": 63.8, "d31": -30.5, "d22": 27.1}, "refractive_indices_for_light_polarised": {"across c": 2.664, "along c": 2.648}, "miller_ratio_pm_per_V": 0.173}, "structure": {"cell": {"a": 7.514, "c": 18.764}, "sites": [["Y", "3a", 0, 0, 0], ["Cu", "3a", 0, 0, 0.3724], ["Sc", "3a", 0, 0, 0.6245], ["Sc", "9b", 0.1744, 0.8256, 0.8285], ["S", "3a", 0, 0, 0.243], ["S", "3a", 0, 0, 0.7562], ["S", "9b", 0.1652, 0.8348, 0.0855], ["S", "9b", 0.1726, 0.8274, 0.5735]], "relaxed_in": "r²SCAN", "starting_structure": "a calculated one from the Alexandria database"}, "ground_state": {"method": "r²SCAN", "program": "dft", "energy_above_hull_meV_per_atom": 65, "magnetic_order": "none"}, "notes_on_the_results": {"notes": ["Miller's ratio is the powder's d over the cube of the mean linear susceptibility. The run bounds its own numerical error at 0.07 pm/V in an entry of d."]}, "run_times": {"this_property": ["r²SCAN DFPT Raman tensors and χ⁽²⁾ with their ground state (14 atoms, 3×3×3 k-mesh, 4×4×4 k-mesh for the density and further k-points of its own for the field's response): 2.4 min on 16 vCPUs (Intel Xeon)."]}}